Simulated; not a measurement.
{"formula": "FrCr(CO3)2", "space_group": "R-3", "property": "band gap", "method": {"name": "HSE06, without phonons or spin–orbit coupling, but for the values that name the coupling", "program": "our DFT code", "known_error": "In our tests on 44 magnetic insulators of 3d metals, HSE06 missed the measured gap, mostly an edge of absorption, by 0.7 eV on average, and was usually too wide."}, "notes": ["The least direct gap is taken within one spin.", "HSE06's band edges were sought on its k-mesh, at points where the ground state's bands lie at or near their edges, and where its own levels pointed to a narrower gap. So a place that symmetry doesn't fix is usually taken from those bands, and is only rough.", "Excitations within a partly filled d shell can absorb light far below this gap.", "That is with the moments along c, and is only an estimate, since a magnet's band edges may be other states in the two methods.", "Coordinates of k are in the reciprocal axes of the conventional cell.", "The remaining notes are on the crystal's structure and ground state.", "Nearly all the compounds of Fr from which the hull is built are copies of like elements' compounds, so a missing competing phase is likelier than usual.", "r²SCAN+U can choose the wrong magnetic order, or give one to a crystal that really has none."], "caution": "The crystal's structure or ground state is in some doubt; see the notes after the results.", "values": {"band_gap_eV": 4.65, "gap_type": "indirect", "valence_top_at": "near k = (0.55, −0.31, 1.5)", "conduction_bottom_at": "zone-boundary point k = (0, 0.5, 1)", "least_direct_gap_eV": 4.73, "least_direct_gap_at": "zone-boundary point k = (0.5, 0, 0.5)", "band_gap_with_spin_orbit_eV": 4.65, "sizes_of_the_largest_moments_within_atomic_spheres_μB": {"Cr": 2.49}}, "structure": {"cell": {"a": 4.805, "c": 21.226}, "sites": [["Fr", "3a", 0, 0, 0], ["Cr", "3b", 0, 0, 0.5], ["C", "6c", 0, 0, 0.2178], ["O", "18f", 0.0443, 0.4287, 0.8867]], "relaxed_in": "r²SCAN+U (U = 1 eV on Cr)", "starting_structure": "a guess, made by putting other elements into another crystal's structure, with its cell estimated from like compounds, by learned potentials and a fit to DFT's volumes"}, "ground_state": {"method": "r²SCAN+U", "program": "our DFT code", "energy_above_hull_meV_per_atom": 0, "band_gap_eV": 3.19, "band_gap_with_spin_orbit_eV": 3.19, "magnetic_order": "ferromagnetic", "kind_of_order_is_decided_in_this_method": false}, "repeats": [{"of": "a hybrid functional", "report": ["VASP repeated HSE06 on the ground state's structure, at the same band edges, and found a gap of 4.67 eV. It ran on a coarse k-mesh. Its gap is corrected by the change in our DFT code's from that mesh to a finer one, which is under 0.01 eV and is included in that figure.", "Moments in HSE06: Cr 2.48 (2.47 before) μB, with a net moment of 3.00 μB per formula unit."], "run_times": {"this_calculation": ["Our DFT code, HSE06 single point with band energies (10 atoms, 25 k-points, bands at 3 k-points, spin-polarised): 18 s on 16 vCPUs (AMD EPYC)."]}}], "notes_on_the_results": {"notes": ["Both edges belong to the majority spin.", "Spin–orbit coupling doesn't change the gap in r²SCAN+U on this structure, and so is taken not to change HSE06's.", "The remaining notes are on the crystal's structure and ground state.", "The magnetic order is undecided, since the lowest states are too close to rank with confidence."]}, "run_times": {"this_property": ["Our DFT code, HSE06 single point with band energies (10 atoms, 49 k-points, bands at 4 k-points, spin-polarised): 24 s on 16 vCPUs (AMD EPYC)."]}}